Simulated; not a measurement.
{"guest": "W", "face": "TaSi₂(10-12)", "about": "W in place of Si, from the face inwards. That bears on whether it gathers at the face of a growing film of TaSi2, or is buried in it. The face was cut from the crystal with a = 4.80, c = 6.59 Å, with Si outermost.", "method": "Plane-wave PAW DFT in VASP 6.6.1, with its usual datasets at 450 eV. rev-vdW-DF2 made the structures, from the proposals of the learned potential PET-MAD. RPBE, BEEF-vdW and r²SCAN+rVV10 are single points on those, with all lengths scaled to each one's own lattice. The face is an ideal one, in a small cell with no other defect, and energies are electronic unless they say otherwise. The slab is Ta24Si52, 10.2 Å thick with its lowest 24 atoms held, in a cell of 1.02 nm² by 23.9 Å. Its k-mesh is 2×2 shifted for structures and 4×3 shifted for energies, which are extrapolated from a Gaussian smearing of 0.2 eV, and have a dipole correction. The slab's runs have no spin, and each state was tested for a magnet from one start in rev-vdW-DF2. As the clean slab relaxed, an atom moved by 0.37 Å from the ideal cut. Against rev-vdW-DF2's, lengths are +0.6% in RPBE, +0.0% in BEEF-vdW, -0.5% in r²SCAN+rVV10. The guest is counted from solid W, and the atom that it replaces from solid Si, which needn't be in equilibrium with this compound.", "search": "One Si atom was replaced in each of 4 of its planes. At each site, PET-MAD relaxed 32 starts up to 1.5 Å off the site, and DFT the lowest one or two that stayed within 2.4 Å of it and left the other atoms on theirs. Any structure in which whole planes of the film had slid was set aside, even if lower, since these values are for the unfaulted film. The guest may be lower between the atoms, on top of the face, or where a neighbour has filled the site, none of which is sought here, and nor is any barrier.", "known_errors": ["Our check against measurements, mostly quoted ones, had only lone atoms in pure metals, with no halogen and only two on a lattice site. It added the interstitials' zero-point energies. For the deepest H's energy against the enthalpy of solution in the bulk, in 14 cases (H), rev-vdW-DF2 was off by a mean 0.11 eV (24% of their mean size), and by 21% in the changes between them, which met our mark. The first figure is 42% in RPBE, 52% in BEEF-vdW and 23% in r²SCAN+rVV10. For the face's state against the deepest, beside the enthalpy of segregation, in 15 cases (C, S, Si and H), rev-vdW-DF2 was off by a mean 0.29 eV (23% of their mean size), and by 56% in the changes between them, which missed our mark. The first figure is 25% in RPBE, 25% in BEEF-vdW and 30% in r²SCAN+rVV10. Those on a lattice site were off by 0.70 eV (50%) and 0.75 eV (79%), against measurements that we had marked beforehand as weak.", "In random samples, the differences between a case's states and tops moved by a mean 0.01 eV (1% of their mean size) and at most 0.10 eV, in 174 cases, with two more k-points each way in rev-vdW-DF2. Lone atoms' formation energies then moved by a mean 0.01 eV (1% of their mean size) and at most 0.14 eV, in 171 cases. The Bader charges' grid wasn't tested.", "Our DFT code, a second code with its own datasets, differed on the energies between states and tops by a mean 0.02 eV (1% of their mean size) and at most 0.14 eV, in 122 cases, and in r²SCAN+rVV10 by a mean 0.02 eV (1% of their mean size) and at most 0.15 eV, in 122 cases. It didn't repeat the formation energies.", "On lattice sites, a larger slab moved those differences in rev-vdW-DF2 by a mean 0.11 eV (13% of their mean size) and at most 0.53 eV, in 18 cases, and the formation energies by a mean 0.09 eV (5% of their mean size) and at most 0.59 eV, in 20 cases.", "Between the atoms, a larger slab moved those differences in rev-vdW-DF2 by a mean 0.08 eV (4% of their mean size) and at most 0.37 eV, in 9 cases, and the formation energies by a mean 0.05 eV (4% of their mean size) and at most 0.20 eV, in 9 cases.", "With three times the starts, on the same potential, 1 of 119 states and 1 of 15 tops were new or over 0.05 eV lower."], "sites": [{"site_under_the_outermost_atoms_Å": 0.0, "the_guest_lies": "in the site", "formation_energy_eV": {"rev-vdW-DF2": 3.04, "RPBE": 2.93, "BEEF-vdW": 2.99, "r²SCAN+rVV10": 3.27, "range": "0.34 eV, 11% of their mean size", "signs": "agree"}, "energy_over_that_at_4.2_Å_eV": {"rev-vdW-DF2": 0.71, "RPBE": 0.66, "BEEF-vdW": 0.64, "r²SCAN+rVV10": 0.8, "range": "0.16 eV, 23% of their mean size", "signs": "agree"}, "in_rev-vdW-DF2": {"move_off_the_site_Å": 0.77, "height_over_the_clean_face's_outermost_atoms_Å": 0.18, "nearest_neighbours_Å": {"Si": [2.45, 2.52, 2.98], "Ta": [2.54, 2.73, 3.24]}, "bader_charge_e": -0.25, "largest_move_of_a_film_atom_Å": 0.23, "it_and_its_neighbours_Å": "W 0.00 0.00 0.18; Si -0.81 -0.32 -2.11; Si -0.82 -2.35 -0.18; Ta 1.58 -1.32 -1.29; Ta -2.04 1.53 -0.81; Si 0.35 2.57 -1.28; Ta 2.73 1.48 -0.76"}}, {"site_under_the_outermost_atoms_Å": 0.4, "the_guest_lies": "in the site", "formation_energy_eV": {"rev-vdW-DF2": 2.84, "RPBE": 2.72, "BEEF-vdW": 2.74, "r²SCAN+rVV10": 3.01, "range": "0.29 eV, 10% of their mean size", "signs": "agree"}, "energy_over_that_at_4.2_Å_eV": {"rev-vdW-DF2": 0.51, "RPBE": 0.45, "BEEF-vdW": 0.39, "r²SCAN+rVV10": 0.54, "range": "0.15 eV, 32% of their mean size", "signs": "agree"}, "in_rev-vdW-DF2": {"move_off_the_site_Å": 0.24, "height_over_the_clean_face's_outermost_atoms_Å": -0.18, "nearest_neighbours_Å": {"Si": [2.56, 2.65, 2.67], "Ta": [2.66, 2.75, 2.93]}, "bader_charge_e": -0.19, "largest_move_of_a_film_atom_Å": 0.48, "it_and_its_neighbours_Å": "W 0.00 0.00 -0.18; Si 1.00 -0.75 -2.42; Si 1.01 -2.44 -0.43; Ta -1.37 -1.80 -1.58; Si -0.13 2.05 -1.89; Ta 2.27 1.14 -1.25; Ta -2.50 1.13 -1.19"}}, {"site_under_the_outermost_atoms_Å": 1.9, "the_guest_lies": "in the site", "formation_energy_eV": {"rev-vdW-DF2": 2.03, "RPBE": 2.0, "BEEF-vdW": 2.06, "r²SCAN+rVV10": 2.17, "range": "0.17 eV, 8% of their mean size", "signs": "agree"}, "energy_over_that_at_4.2_Å_eV": {"rev-vdW-DF2": -0.3, "RPBE": -0.28, "BEEF-vdW": -0.28, "r²SCAN+rVV10": -0.3, "range": "0.02 eV, 7% of their mean size", "signs": "agree"}, "in_rev-vdW-DF2": {"move_off_the_site_Å": 0.2, "height_over_the_clean_face's_outermost_atoms_Å": -1.98, "nearest_neighbours_Å": {"Ta": [2.61, 2.73, 2.73, 2.75, 2.79], "Si": [2.62, 2.65, 2.66, 2.73, 2.76]}, "bader_charge_e": -0.14, "largest_move_of_a_film_atom_Å": 0.18, "it_and_its_neighbours_Å": "W 0.00 0.00 -1.98; Ta -1.23 1.87 -0.64; Si 1.19 1.00 0.14; Si -1.13 -2.00 -3.29; Si 0.02 -2.13 -0.39; Si 2.34 1.07 -2.90; Ta 2.37 -1.08 -1.15; Ta 1.24 -0.96 -4.22; Ta -2.39 -1.14 -1.23; Si -2.39 1.06 -2.87; Ta -0.01 2.16 -3.74"}}, {"site_under_the_outermost_atoms_Å": 4.2, "the_guest_lies": "in the site", "formation_energy_eV": {"rev-vdW-DF2": 2.33, "RPBE": 2.27, "BEEF-vdW": 2.35, "r²SCAN+rVV10": 2.47, "range": "0.20 eV, 8% of their mean size", "signs": "agree"}, "in_rev-vdW-DF2": {"move_off_the_site_Å": 0.25, "height_over_the_clean_face's_outermost_atoms_Å": -3.96, "nearest_neighbours_Å": {"Si": [2.59, 2.66, 2.69, 2.74, 2.8, 3.14], "Ta": [2.63, 2.7, 2.77, 2.78, 2.89]}, "bader_charge_e": -0.1, "largest_move_of_a_film_atom_Å": 0.23, "it_and_its_neighbours_Å": "W 0.00 0.00 -3.96; Si 0.15 2.48 -3.23; Ta 0.09 0.34 -1.36; Si 0.02 -2.15 -2.40; Si 1.27 -1.81 -5.49; Ta -2.37 -1.10 -3.26; Si -2.33 1.05 -4.97; Ta -1.11 -0.84 -6.35; Ta 2.47 -1.09 -3.29; Si 2.39 1.06 -4.96; Ta 0.10 2.18 -5.86; Si -2.27 1.38 -2.30"}}], "run_times": ["rev-vdW-DF2 single points on a crystal at several volumes in VASP, 3 runs (1 to 9 atoms): 395 to 716 s each on 16 vCPUs (AMD EPYC).", "RPBE single points on a crystal at several volumes in VASP, 3 runs (1 to 9 atoms): 21 to 119 s each on 16 vCPUs (AMD EPYC).", "BEEF-vdW single points on a crystal at several volumes in VASP, 3 runs (1 to 9 atoms): 228 to 758 s each on 16 vCPUs (AMD EPYC, Intel Xeon).", "r²SCAN+rVV10 single points on a crystal at several volumes in VASP, 3 runs (1 to 9 atoms): 94 to 454 s each on 16 vCPUs (AMD EPYC).", "a search with the learned potential PET-MAD, 5 runs (76 atoms): 62 to 104 s each on 16 vCPUs (AMD EPYC, Intel Xeon).", "rev-vdW-DF2 relaxation of a slab in VASP, with the learned potential PET-MAD choosing the steps, 6 runs (76 atoms): 505 to 1,163 s each on 16 vCPUs (AMD EPYC, Intel Xeon).", "rev-vdW-DF2 single point on a slab in VASP, with Bader's charges by critic2, 5 runs (76 atoms): 566 to 764 s each on 16 vCPUs (AMD EPYC, Intel Xeon).", "RPBE, BEEF-vdW and r²SCAN+rVV10 single points on a slab in VASP, 5 runs (76 atoms): 2,174 to 4,494 s each on 16 vCPUs (AMD EPYC, Intel Xeon).", "rev-vdW-DF2 test for spin in VASP, 5 runs (76 atoms): 762 to 926 s each on 16 vCPUs (AMD EPYC, Intel Xeon)."]}